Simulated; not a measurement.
{"formula": "Ni2BiS", "space_group": "I-42d", "property": "relaxed structure and formation energy", "method": {"name": "r²SCAN", "program": "our DFT code", "known_error": "On compounds other than oxides and halides in our tests, it missed measured formation enthalpies by 0.06 eV per atom and volumes by 1.6% on average. Its competing phases and elements may have used any of our builds. Put on one zero, their energies agreed within 0.13 meV per atom in nine of ten, but about one magnetic run in fifty ended in another state."}, "notes": ["A learned potential took the relaxation's first steps, and DFT finished it. No distortion of lower symmetry was looked for, except any that an order of spins or orbitals brings, so the crystal may be unstable against one.", "The values with spin–orbit coupling rest on a further run, with no atom moved. All the others leave it out. In our tests on six compounds, our DFT code and VASP differed by 0.01 eV per atom on average in the coupling's effect on the formation energy.", "The hull is built from a list of measured and predicted phases of these elements, in the same method. Most of those were relaxed by a learned potential and then loosely by DFT, which in a few left the potential's cell as it was.", "In our tests the cohesive energies of 22 transition metals missed by 0.4 eV per atom on average, and a compound carries its elements' errors in proportion.", "Without spin–orbit coupling, which lowers free atoms of Tl, Pb, Bi and Po, the cohesive energy is too high.", "The states at the Fermi level are averaged over about 0.1 eV."], "structure": {"cell": {"a": 4.654, "c": 13.309}, "sites": [["Ni", "8d", 0.3855, 0.25, 0.125], ["Bi", "4a", 0, 0, 0], ["S", "4b", 0, 0, 0.5]], "relaxed_in": "r²SCAN", "before_relaxation": {"source": "a calculated one from the Alexandria database", "space_group": "I-42d", "cell": {"a": 4.672, "c": 13.494}, "sites": [["Ni", "8d", 0.3878, 0.25, 0.125], ["Bi", "4a", 0, 0, 0], ["S", "4b", 0, 0, 0.5]]}}, "values": {"formation_energy_eV_per_atom": -0.199, "energy_above_hull_meV_per_atom": 84, "cohesive_energy_eV_per_atom": 3.83, "band_gap_eV": 0.0, "states_at_fermi_level_per_eV_per_atom": 0.31, "unenhanced_sommerfeld_coefficient_mJ_per_K2_per_mol_of_atoms": 0.72, "density_g_per_cm3": 8.26, "volume_Å3_per_atom": 18.01, "magnetic_order": "none", "formation_energy_with_spin_orbit_eV_per_atom": -0.181, "band_gap_with_spin_orbit_eV": 0.0, "states_at_fermi_level_with_spin_orbit_per_eV_per_atom": 0.32, "dimensions_of_bonding": 3, "is_polar": false, "nearest_neighbours_Å": {"Ni–S": 2.1, "Ni–Bi": 2.71}, "neighbours": {"Ni": "2 S at 2.10 Å (151° apart), 2 Ni at 2.56 Å and 2 Bi at 2.71 Å", "Bi": "4 Ni at 2.71 Å and 4 S at 3.29 Å", "S": "4 Ni at 2.10 Å and 4 Bi at 3.29 Å"}, "lowest_mixture_of_other_formulas": [{"formula": "Ni3S2", "space_group": "R32", "share_of_atoms": 0.337, "formation_energy_eV_per_atom": -0.432, "structure_is_from": "the Materials Project"}, {"formula": "Ni3Bi2S2", "space_group": "C2/m", "share_of_atoms": 0.337, "formation_energy_eV_per_atom": -0.318, "structure_is_from": "the Materials Project"}, {"formula": "Ni8Bi8S", "space_group": "P2_12_12", "share_of_atoms": 0.327, "formation_energy_eV_per_atom": -0.095, "structure_is_from": "the Materials Project"}], "energy_above_that_mixture_meV_per_atom": 84}, "notes_on_the_results": {"notes": ["Through its 4 S, Bi shares edges with 4 Bi, and corners with 4 Bi (Bi–S–Bi 180°). That count leaves out Ni.", "The formation energy is relative to ferromagnetic fcc Ni, rhombohedral Bi and orthorhombic S₈.", "Another structure of this formula, one from Alexandria in space group Pmma, lies 40 meV per atom below the crystal. That structure has a formation energy of −0.239 eV per atom and 18.3 Å³ per atom, and is listed with 8 atoms in its primitive cell. On its own mesh of k-points, that structure's gap is zero in r²SCAN.", "No lower state came from starting with parallel spins."]}, "run_times": {"relaxation_and_ground_state": ["The learned potential PET-OMat, first guess at the structure, which DFT may not use (8 atoms): 7 s on 4 vCPUs (AMD EPYC).", "Our DFT code, r²SCAN single point, 5 runs (8 atoms): from 17 s (243 k-points, light settings) to 35 s (800 k-points) on 4 vCPUs (Intel Xeon), summing to 2.0 min.", "Our DFT code, r²SCAN relaxation (8 atoms, 256 k-points, 5 steps): 35 s on 4 vCPUs (Intel Xeon).", "Our DFT code, r²SCAN single point with band energies (8 atoms, 288 k-points, bands at 153 k-points): 35 s on 4 vCPUs (Intel Xeon).", "Our DFT code, r²SCAN single point with density of states (8 atoms, 147 k-points, 1,176-point k-mesh for the density of states): 23 s on 4 vCPUs (Intel Xeon).", "Our DFT code, r²SCAN+SOC single point with density of states (8 atoms, 147 k-points, 1,176-point k-mesh for the density of states): 29 s on 16 vCPUs (Intel Xeon).", "Together these used 22 vCPU-minutes."]}}